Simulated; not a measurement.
{"material": "amorphous Al₇₇Hf₁₅Zr₈ oxide", "family": "amorphous high-κ oxides", "design": {"base": "Al", "second": "Zr", "second_percent": 8, "third": "Hf", "third_percent": 15, "fourth": null, "fourth_percent": 0, "nitrogen": 0}, "nominal_atomic_percent": {"Al": 29.45, "Hf": 5.74, "O": 61.76, "Zr": 3.06}, "method": "One cell of this glass, which learned potentials quenched from the melt and DFT then relaxed. One cell's values scatter about the glass's. Springs kept the hot anions from pairing. So fast a quench leaves more disorder than a real glass has, and the composition may really crystallise or unmix. VASP then calculated the cells in r²SCAN+rVV10 at one k-point, without spin. A cell counts as relaxed if no force is over 0.15 eV/Å. A learned potential proposes how the ions follow a strain or a field, and directions in which it slides are pinned. That can leave one cell's modulus a fifth too high. The moduli are Voigt's averages, an upper bound. Neighbours are counted within 1.32 times the cation's usual distance to its three nearest anions, and their means are over the cations. The mean bond length averages each kind of bond's median. The formation energy is from the elements' crystals and molecules, whose runs had their own cutoff and k-meshes, with no correction. The electrons' responses are plain r²SCAN's. The spectrum is of independent electrons on a finer mesh, with the empty bands raised by HSE06's shift. Tauc's line is fitted where α is 30,000 to 200,000 per cm, and no gap is given where it ends well below the cells' lowest transitions. The index is at 633 nm, from ε∞ in a finite field, with that spectrum's dispersion.", "check_against_measurements": {"summary": "Against measurements on dense films and bulk glasses of oxides and oxynitrides, this method's mean error, and its root-mean-square error in a change, were: density 1% low and 5% (45 cases); Young's modulus 18% low and 21% (29 cases); index 1% high and 3% (34 cases); dielectric constant κ 3% low and 37% (76 cases); Tauc gap 13% low and 23% (31 cases, and 1 with no value). Over amorphous materials of all sorts, they were 1% high and 2% for 50 bond lengths, and 1% high and 13% for 53 coordination numbers. No formation energy or thermal conductivity was compared.", "properties": {"density": {"bar": "met", "least_change_taken_as_resolved": "12%"}, "Young's modulus": {"bar": "missed, with an error in a change of 21% (23% among films), against a bar of 11% and 64% for predicting no change", "least_change_taken_as_resolved": "26%"}, "refractive index": {"bar": "missed, with an error in a change of 4.1% among films, against a bar of 3.5% and 19% for predicting no change", "least_change_taken_as_resolved": "7%"}, "dielectric constant κ": {"bar": "missed, with an error in a change of 37% (45% among films), against a bar of 15% and 90% for predicting no change", "least_change_taken_as_resolved": "57%"}, "Tauc gap": {"bar": "missed, with an error in a change of 23%, against a bar of 9% and 39% for predicting no change", "least_change_taken_as_resolved": "26%"}, "mean bond length": {"bar": "missed, with an error in a change of 2.7% among films, against a bar of 2% and 22% for predicting no change", "least_change_taken_as_resolved": "4%"}, "mean coordination number": {"bar": "missed, with an error in a change of 13% (15% among films), against a bar of 10% and 69% for predicting no change", "least_change_taken_as_resolved": "17%"}}}, "atoms_in_the_cell": {"Al": 30, "Hf": 5, "O": 63, "Zr": 4}, "density_g_per_cm3": 4.603, "youngs_modulus_gpa": 182.338, "mean_coordination": 5.077, "mean_bond_length_angstrom": 1.904, "formation_energy_ev_per_atom": -3.365, "bulk_modulus_gpa": 136.398, "shear_modulus_gpa": 71.382, "failures": [], "structure_from_the_learned_potential": {"cubic_cell_side_angstrom": 10.355, "positions_angstrom": {"Al": [[9.27, 1.732, 2.469], [5.463, 9.708, 0.932], [6.028, 0.061, 6.03], [5.767, 2.424, 7.956], [2.671, 4.965, 1.929], [3.121, 0.923, 10.334], [10.314, 0.941, 4.889], [8.426, 1.487, 7.414], [10.145, 8.077, 5.756], [5.31, 5.203, 7.452], [9.369, 3.236, 10.095], [4.679, 7.418, 5.275], [10.129, 3.507, 7.061], [3.363, 4.75, 4.849], [3.798, 6.437, 9.543], [5.991, 2.255, 3.64], [8.167, 8.527, 1.533], [0.841, 10.294, 1.639], [7.788, 7.004, 4.275], [0.558, 7.422, 2.554], [7.48, 10.175, 3.458], [9.112, 0.1, 0.003], [2.201, 9.287, 5.477], [2.245, 3.67, 9.503], [8.287, 6.374, 7.449], [8.183, 9.261, 8.096], [3.187, 9.031, 3.061], [6.885, 7.378, 9.609], [7.782, 4.213, 2.389], [7.534, 3.869, 5.767]], "Hf": [[1.615, 5.892, 7.329], [5.28, 6.534, 2.195], [2.565, 1.936, 3.44], [9.933, 5.97, 0.078], [5.352, 2.968, 0.923]], "O": [[6.634, 3.693, 4.332], [3.018, 0.027, 4.17], [5.451, 6.138, 8.988], [9.4, 9.986, 1.768], [1.817, 3.815, 3.148], [6.797, 7.31, 1.109], [8.343, 6.265, 9.26], [5.971, 6.991, 4.149], [8.656, 0.989, 4.007], [0.506, 10.033, 10.103], [1.568, 1.783, 5.286], [2.773, 2.038, 9.038], [5.01, 0.889, 7.329], [4.826, 0.926, 0.424], [9.386, 1.781, 0.67], [9.552, 7.382, 1.454], [7.008, 5.194, 6.848], [3.673, 6.35, 0.923], [8.261, 8.829, 10.028], [9.296, 4.065, 5.553], [2.866, 5.17, 8.799], [5.572, 8.82, 9.736], [8.317, 0.551, 8.863], [4.585, 3.587, 7.472], [0.453, 9.59, 5.069], [3.187, 7.988, 4.522], [3.676, 3.018, 5.113], [4.56, 8.696, 2.084], [6.215, 2.867, 9.542], [0.164, 7.013, 4.192], [0.61, 4.108, 10.068], [1.714, 5.149, 5.414], [8.038, 8.521, 3.462], [2.99, 9.725, 9.578], [8.634, 4.476, 0.755], [1.428, 7.766, 6.523], [2.557, 10.134, 7.033], [7.049, 2.422, 2.151], [9.07, 3.018, 8.393], [2.334, 0.926, 1.506], [4.487, 2.3, 2.753], [3.793, 5.463, 3.293], [8.36, 5.616, 3.398], [4.275, 5.874, 6.099], [6.068, 4.742, 1.749], [7.074, 2.456, 6.762], [1.093, 5.856, 1.917], [3.26, 7.611, 8.271], [6.09, 0.589, 4.354], [10.044, 5.472, 7.472], [6.948, 9.996, 1.769], [9.834, 1.706, 6.445], [1.517, 3.536, 7.484], [9.817, 8.845, 7.533], [5.115, 8.87, 6.206], [7.16, 7.838, 7.871], [0.564, 1.175, 3.076], [0.928, 7.038, 9.278], [8.598, 7.162, 5.835], [7.632, 10.251, 6.643], [1.61, 8.791, 2.274], [3.311, 3.732, 0.697], [9.382, 3.419, 2.948]], "Zr": [[2.856, 2.094, 6.797], [0.07, 4.847, 3.957], [4.382, 9.276, 8.184], [1.267, 8.874, 8.581]]}}, "structure_relaxed_by_dft": {"cubic_cell_side_angstrom": 10.352, "positions_angstrom": {"Al": [[9.254, 1.734, 2.465], [5.455, 9.701, 0.939], [6.021, 0.057, 6.03], [5.768, 2.422, 7.956], [2.671, 4.962, 1.92], [3.121, 0.917, 10.327], [10.313, 0.949, 4.885], [8.425, 1.493, 7.409], [10.14, 8.074, 5.75], [5.304, 5.201, 7.451], [9.358, 3.24, 10.089], [4.672, 7.413, 5.271], [10.134, 3.518, 7.061], [3.357, 4.742, 4.848], [3.798, 6.438, 9.541], [5.982, 2.264, 3.646], [8.158, 8.527, 1.535], [0.831, 10.294, 1.638], [7.779, 7.0, 4.275], [0.554, 7.418, 2.553], [7.477, 10.176, 3.467], [9.108, 0.105, 10.35], [2.201, 9.28, 5.474], [2.244, 3.664, 9.489], [8.29, 6.374, 7.451], [8.177, 9.258, 8.094], [3.179, 9.028, 3.057], [6.886, 7.372, 9.614], [7.778, 4.212, 2.4], [7.533, 3.877, 5.764]], "Hf": [[1.625, 5.898, 7.337], [5.274, 6.529, 2.197], [2.561, 1.937, 3.428], [9.937, 5.964, 0.087], [5.352, 2.97, 0.926]], "O": [[6.65, 3.705, 4.316], [3.014, 0.027, 4.165], [5.449, 6.132, 8.988], [9.387, 9.99, 1.766], [1.82, 3.816, 3.137], [6.798, 7.302, 1.118], [8.351, 6.274, 9.259], [5.965, 6.979, 4.147], [8.66, 0.986, 4.009], [0.507, 10.032, 10.105], [1.565, 1.799, 5.272], [2.773, 2.03, 9.03], [5.015, 0.884, 7.332], [4.823, 0.921, 0.427], [9.385, 1.784, 0.668], [9.552, 7.393, 1.446], [7.002, 5.196, 6.847], [3.667, 6.34, 0.923], [8.239, 8.838, 10.029], [9.291, 4.066, 5.557], [2.874, 5.164, 8.8], [5.558, 8.801, 9.748], [8.32, 0.556, 8.856], [4.584, 3.582, 7.465], [0.453, 9.592, 5.073], [3.182, 7.982, 4.517], [3.686, 3.011, 5.105], [4.55, 8.682, 2.08], [6.22, 2.856, 9.542], [0.172, 7.015, 4.194], [0.61, 4.101, 10.059], [1.711, 5.137, 5.414], [8.036, 8.52, 3.471], [2.992, 9.714, 9.572], [8.632, 4.479, 0.762], [1.429, 7.764, 6.518], [2.564, 10.129, 7.025], [7.05, 2.416, 2.155], [9.066, 3.025, 8.386], [2.336, 0.918, 1.504], [4.484, 2.298, 2.747], [3.79, 5.458, 3.291], [8.367, 5.622, 3.393], [4.266, 5.872, 6.099], [6.07, 4.739, 1.749], [7.07, 2.462, 6.756], [1.089, 5.855, 1.905], [3.262, 7.599, 8.255], [6.091, 0.601, 4.361], [10.043, 5.478, 7.464], [6.935, 9.987, 1.784], [9.837, 1.709, 6.443], [1.524, 3.534, 7.488], [9.811, 8.83, 7.534], [5.11, 8.863, 6.197], [7.151, 7.838, 7.872], [0.562, 1.174, 3.069], [0.941, 7.028, 9.271], [8.592, 7.163, 5.833], [7.625, 10.248, 6.642], [1.601, 8.789, 2.277], [3.314, 3.725, 0.691], [9.382, 3.417, 2.952]], "Zr": [[2.86, 2.09, 6.793], [0.073, 4.846, 3.959], [4.391, 9.265, 8.182], [1.27, 8.874, 8.579]]}}, "run_times": ["melt and quench on the learned potential PET-MAD-S 1.6 (with VASP's single points, to correct its pressure), 6 runs (102 atoms): 6,237 to 6,448 s each on 4 vCPUs (AMD EPYC).", "r²SCAN+rVV10 relaxation in VASP, 6 runs (102 atoms): 287 to 379 s each on 16 vCPUs (AMD EPYC).", "r²SCAN response to a field in VASP, 4 runs (102 atoms): 885 to 1,290 s each on 16 vCPUs (AMD EPYC).", "r²SCAN+rVV10 force constants in VASP, 4 runs (102 atoms): 597 to 970 s each on 16 vCPUs (AMD EPYC, Intel Xeon).", "r²SCAN+rVV10 elastic constants in VASP, 6 runs (102 atoms): 370 to 1,185 s each on 16 vCPUs (AMD EPYC).", "HSE06 levels in VASP, 4 runs (102 atoms): 112 to 199 s each on 16 vCPUs (AMD EPYC, Intel Xeon).", "r²SCAN optical spectrum in VASP, 4 runs (102 atoms): 385 to 806 s each on 16 vCPUs (AMD EPYC)."]}